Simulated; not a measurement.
{"formula": "RhAsSe", "space_group": "P2_13", "property": "band gap under pressure", "method": {"name": "r²SCAN, from cells of slightly less and more volume with the shape and atoms relaxed, at 0 K", "program": "dft", "known_error": "In our tests of r²SCAN on nine mostly stiff crystals without moments, the gap's dE/d ln V was on average 1.0 eV from the measured one and its dE/dP 7 meV per GPa, though a soft crystal's error per GPa can be many times that."}, "values": {"gap_slope_with_pressure_meV_per_GPa": 20.6, "gap_slope_with_log_volume_eV": -2.94, "least_direct_gap_slope_with_log_volume_eV": -2.07, "hydrostatic_bulk_modulus_GPa": 143}, "structure": {"cell": {"a": 5.969}, "sites": [["Rh", "4a", 0.005, 0.005, 0.005], ["As", "4a", 0.6182, 0.6182, 0.6182], ["Se", "4a", 0.3828, 0.3828, 0.3828]], "relaxed_in": "r²SCAN", "starting_structure": "a calculated one from the Materials Project"}, "ground_state": {"method": "r²SCAN", "program": "dft", "energy_above_hull_meV_per_atom": 10, "band_gap_eV": 1.08, "magnetic_order": "none"}, "notes_on_the_results": {"notes": ["With 2% less and more volume (steps of 0.02 in ln V), and the shape and atoms relaxed, the pressure changes by +3.00 and −2.71 GPa, which is a bulk modulus of 143 GPa.", "The r²SCAN gap changes by +60 meV when squeezed and by −58 meV when stretched, so dE/d ln V is −2.94 eV and dE/dP is 20.6 meV per GPa.", "The least direct gap changes by +41 meV when squeezed and by −42 meV when stretched, so its dE/d ln V is −2.07 eV and its dE/dP is 14.5 meV per GPa.", "The remaining notes are on the crystal's structure and ground state.", "The crystal lies 10 meV per atom above another structure of this formula, one from Alexandria in space group Pca2_1.", "At its size, the gap in r²SCAN is typically 20 to 40% too narrow, by our tests, and can be under half the real one."]}, "run_times": {"this_property": ["r²SCAN relaxation in a fixed cell, 3 runs (12 atoms, 250 k-points): from 12 s (2 steps) to 20 s (4 steps) on 16 vCPUs (AMD EPYC), summing to 48 s.", "r²SCAN single point with band energies, 3 runs (12 atoms, 54 k-points, bands at 34 k-points): 15 to 16 s each on 4 vCPUs (AMD EPYC), summing to 46 s.", "Together these used 16 vCPU-minutes."]}}